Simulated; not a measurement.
{"formula": "Er3Al5O12", "space_group": "Ia-3d", "property": "relaxed structure and ground state", "method": {"name": "rVV10", "program": "VASP 6.6.1", "in_general": "The crystal is relaxed with density functional theory in VASP, a plane-wave PAW code, using rVV10, a nonlocal van der Waals functional, with spin. DFT starts from a learned potential's guess (PET-MAD or PET-OMat) where that lies near the starting structure, and from the starting structure too where the guess goes far. A few collinear magnetic orders are tried wherever a moment survives, and the relaxation keeps the starting symmetry unless such an order lowers it. All this is at 0 K, for perfectly ordered crystals, without zero-point energy, spin–orbit coupling or a Hubbard U. VASP gives the energies, forces and stresses, and our own optimiser moves the atoms and the cell, with the stress corrected for the finite cutoff.", "caveats": ["Holding 4f in the core can leave false steps in formation energy against La and Lu, which keep it in the valence. We haven't measured them in rVV10. A frozen 4f shell overstates the lanthanides' contraction. In our r²SCAN tests against measured cells, insulators' volumes were typically 2% too large with Pr or Nd and 1 to 2% too small with Dy to Tm, against 0.5% too large with Y, La or Lu.", "Our PAW files hold the 4f electrons of Er in the core, as those of a trivalent ion, so its 4f moments and levels are left out unless a method treats that shell by name."]}, "notes": ["Er is calculated as trivalent, with its 4f electrons held in the core, so their moment and levels are left out.", "Holding 4f in the core can leave false steps in formation energy against La and Lu, which keep it in the valence. We haven't measured them in rVV10. A frozen 4f shell overstates the lanthanides' contraction. In our r²SCAN tests against measured cells, insulators' volumes were typically 2% too large with Pr or Nd and 1 to 2% too small with Dy to Tm, against 0.5% too large with Y, La or Lu."], "structure": {"cell": {"a": 12.084}, "sites": [["Er", "24c", 0.125, 0, 0.25], ["Al", "16a", 0, 0, 0], ["Al", "24d", 0.375, 0, 0.25], ["O", "96h", 0.0301, 0.0517, 0.6493]], "relaxed_in": "rVV10", "starting_structure": "a measured one from the Crystallography Open Database", "before_relaxation": {"space_group": "Ia-3d", "cell": {"a": 11.983}, "sites": [["Er", "24c", 0.125, 0, 0.25], ["Al", "16a", 0, 0, 0], ["Al", "24d", 0.375, 0, 0.25], ["O", "96h", 0.0303, 0.051, 0.649]]}}, "values": {"volume_Å3_per_atom": 11.03, "density_g_per_cm3": 6.24, "formation_energy_eV_per_atom": -3.498, "band_gap_eV": 4.66, "least_direct_gap_eV": 4.66, "magnetic_order_without_4f_moments": "none"}, "measured": ["Measured at 295 K: a = 11.983 Å (Dobrzycki et al., Inorganic Chemistry, 2004; COD 4312132). The relaxed volume is 2.5% larger. In the measured cell, the relaxed fractional coordinates put every atom within 0.01 Å of its measured place."], "notes_on_the_results": {"notes": ["Relaxed Er₃Al₅O₁₂: space group Ia-3d, 80 atoms in the primitive cell, 11.03 Å³ per atom, 6.24 g/cm³", "Neighbours: Er has 8 O (4 at 2.32 and 4 at 2.44 Å). Al1 has 6 O at 1.94 Å [AlO₆ octahedron, angles 86 to 94°]. Al2 has 4 O at 1.78 Å [AlO₄ tetrahedron, angles 100 to 114°]. O has 2 Al at 1.78 and 1.94 Å (130° apart) and 2 Er at 2.32 and 2.44 Å. The shortest Er–Al distance is 3.02 Å, Al–Al 3.38 Å and Er–Er 3.70 Å.", "Formation energy: −3.498 eV per atom, from hcp Er (space group P6_3/mmc), fcc Al (space group Fm-3m) and O₂ molecules.", "Magnetism: no moments survive from a start with parallel spins. Er's 4f moment is left out, since its 4f electrons are held in the core.", "Band gap (rVV10): 4.66 eV, direct, at Γ."]}, "run_times": {"this_calculation": ["The learned potential PET-OMat, first guess at the structure, which DFT may not use (80 atoms): 11 s on 4 vCPUs (Intel Xeon).", "VASP, rVV10 single point, 2 runs (80 atoms): 4.9 min (3×3×3 k-mesh) and 6.5 min (2×2×2 k-mesh, spin-polarised, light settings) on 32 vCPUs (AMD EPYC).", "The learned potential PET-OMat, finite-difference Hessian to precondition DFT's relaxation (80 atoms): 13 s on 4 vCPUs (AMD EPYC).", "VASP, rVV10 relaxation (80 atoms, 2×2×2 k-mesh, 4 steps): 10 min on 32 vCPUs (AMD EPYC).", "VASP, rVV10 single point with band energies (80 atoms, 3×3×3 k-mesh, bands at 10 k-points): 11 min on 32 vCPUs (AMD EPYC).", "Together these used 17 vCPU-hours."]}}